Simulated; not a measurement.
{"stack_from_the_bottom_up": "MoSi2(110) | about 10 Å of melt-quenched TaN | MoSi2(110)", "subject": "The electrical resistance and the adhesion of a thin melt-quenched film between two conductors, as at the floor of a via in a chip's wiring.", "series": ["Conductors on both sides of about 10 Å of melt-quenched TaN (what changes is the conductor)", "Films of melt-quenched TaN between two crystals of MoSi2(110) (what changes is the film's thickness)", "Liners between two crystals of MoSi2(110) (what changes is the liner, which is one sheet, a film of about 1 nm, or a few such films)"], "method": {"structure": "Plane-wave PAW r²SCAN in our DFT code, at 0 K, with a smooth cutoff centred on 510 eV and no spin–orbit coupling. The slab has 224 atoms and 89 Å², with vacuum beyond it and a dipole correction. Its crystals share one plane lattice, at which each bulk was relaxed along the normal. Each lead's outer planes keep that bulk's spacing, and the upper ones move as one block. The rest was relaxed with 10 k-points in the plane and 0.2 eV of Gaussian smearing, without spin.", "search": "The film's atoms were placed at random and heated to 5250 K between frozen leads, at a chosen density, on the learned potential PET-MAD-XS. It was cooled at once or within up to 7 ps (with every mass set to 40 u), and then briefly warmed to 700 K with the leads and its thickness free. Of 45 such quenches, PET-MAD picked the lowest that kept both leads whole and were nowhere much ordered, or else the least ordered. r²SCAN relaxed 3, which can order one further, and its lowest is given. So they're small samples of a very fast quench, chosen against order, and neither the film's lowest form nor a deposited film.", "resistance": "Landauer transmission at zero bias between two semi-infinite perfect crystals, from plane-wave PAW DFT in our DFT code, in r²SCAN, PBEsol and LAK (the meta-GGA of Lebeda, Aschebrock and Kümmel), all on one structure. The junction's potential comes from a slab of 374 atoms, with about 15 Å or more of each crystal, k-points that span 38 Å or more, a Gaussian smearing of 0.1 eV and no search for lower electronic states. Each crystal's potential comes from a bulk run of its own. The plane waves fade out smoothly around 510 eV in r²SCAN, 480 eV in PBEsol and 570 eV in LAK. The conductance per area, G, is averaged over the electrons' energies at 300 K, with the atoms at rest, and is summed over 58 inequivalent k-points in r²SCAN, on a fixed mesh of 14×8. With G₁ and G₂ the perfect crystals' ballistic conductances, the specific resistance is 1/G − (1/G₁ + 1/G₂)/2, a formula that takes the arriving electrons' directions to be randomised. 1 fΩ m² is 10⁻¹⁵ Ω m².", "adhesion": "The stack is parted at the weakest rigid cut that was found, which may run through the film, along one of its faces or just inside a lead. The rigid work of separation leaves each half's atoms as they were. The potentials ranked 78 partings, and r²SCAN their best. The relaxed work is the same cut's, and is lowered by any energy that the quenched film frees by rearranging, so that cut or another may relax to much less. The whole film is also parted rigidly from each lead, which strips off any of its light atoms that have bonded to that lead, and can leave one with no neighbour. Each half keeps the stack's plane lattice, and for the relaxed work was shaken and relaxed by r²SCAN, with no search for reconstructions. The energies are single points with 20 k-points and 0.15 eV of smearing, extrapolated to none, each with a search for lower electronic states, which tries other magnetic orders in r²SCAN only. PBEsol and RPBE use r²SCAN's structures, scaled evenly to their own mean volume of the two leads."}, "checks_and_errors": {"resistance": "This method missed its lab check. On sharp joins of 27 pairs of elemental metals, the main method differed from the resistances measured in cold, mostly sputtered multilayers by a factor of 1.8 on average, with 16 too high, and several off by over threefold. A magnet counted by a quarter of the sum of its two spins' resistances. Without the 4 pairs that mix most in those samples the mean factor was 1.6. Where two pairs' measurements differ by over 75%, it ordered them rightly 83% of the time. Through a layer of h-BN it was many orders of magnitude under the one measurement, whose transferred sheet may not have been in clean contact. We found no usable measurement for a conducting liner, a residue or a compound's join. As a second code, SIESTA with TBtrans repeated 88 of our smaller junctions in PBEsol, on the same structures and by the same formula. Of those, 53 had a liner or residue, and 81 were drawn at random. It gave no result on 2 more. It hadn't finished 2 more. Our DFT code's whole resistance differed from SIESTA's by a median 1.9%, and by at most 17%.", "adhesion": "Works of adhesion missed our lab check, on 12 similar pairs, nearly all with Cu. Clean cells at 0 K differed from the measurements, most of which were made hot, by 99% of their size on average (10 too high).", "our_tests_of_these_stacks": "In 12 stacks without a quenched film, longer leads with refined k-points moved the resistance by under 4%, but by 9% through graphene, and in eight denser k-points moved the work by under 1%. The other samples show how much the arrangement matters. No wider repeat or slower quench was tried.", "limits": "Each sample is one small periodic patch, whose atoms are at rest. Semilocal functionals can make an oxide or a nitride conduct too well."}, "layers_in_r²SCAN": {"lower MoSi2": {"crystal": "C11b", "surface_cells": 5, "principal_strains_in_the_plane_percent": [0.0, 0.0], "strain_along_the_normal_percent": 0.0}, "TaN": {"atoms": {"Ta": 37, "N": 37}, "atoms_per_nm2": 83.6, "range_of_their_heights_A": 8.63}, "upper MoSi2": {"crystal": "C11b", "surface_cells": 5, "principal_strains_in_the_plane_percent": [0.0, 0.0], "strain_along_the_normal_percent": 0.0, "least_angle_between_its_closest_rows_and_those_of_the_crystal_below_deg": 0}}, "resistance": {"by_method": {"r²SCAN": {"specific_resistance_fOhm_m2": 16.1, "conductance_per_fOhm_m2": 0.04021, "perfect_crystal's_ballistic_conductance_per_fOhm_m2": 0.114, "percent_of_channels_reflected": 64.8, "change_in_the_resistance_on_every_other_k_point_percent": 3.4}, "PBEsol": {"specific_resistance_fOhm_m2": 15.5, "conductance_per_fOhm_m2": 0.04225, "perfect_crystal's_ballistic_conductance_per_fOhm_m2": 0.122, "percent_of_channels_reflected": 65.3, "program's_estimate_of_the_k_sum's_error_in_the_conductance_percent": 1.0}, "LAK": {"specific_resistance_fOhm_m2": 19.1, "conductance_per_fOhm_m2": 0.03495, "perfect_crystal's_ballistic_conductance_per_fOhm_m2": 0.105, "percent_of_channels_reflected": 66.7, "change_in_the_resistance_on_every_other_k_point_percent": 1.3}}, "range_across_methods_as_percent_of_their_mean": 21.5, "what_it_adds_to_a_via_of_10_by_10_nm_in_r²SCAN_ohm": 161}, "adhesion": {"the weakest cut": {"rigid_work_of_separation_J_m2": {"r²SCAN": 3.93, "PBEsol": 4.17, "RPBE": 3.33}, "relaxed_work_of_separation_J_m2": {"r²SCAN": 2.67, "PBEsol": 2.98, "RPBE": 2.1}, "where": "The cut parts the whole film cleanly from the upper lead.", "work_functions_of_the_relaxed_faces_in_r²SCAN_eV": {"lower half": 4.36, "upper half": 4.13}}, "lower MoSi2 | TaN": {"rigid_work_of_parting_the_whole_film_from_that_lead_J_m2": {"r²SCAN": 4.55, "PBEsol": 4.77, "RPBE": 3.95}}, "TaN | upper MoSi2": {"rigid_work_of_parting_the_whole_film_from_that_lead_J_m2": {"r²SCAN": 3.93, "PBEsol": 4.17, "RPBE": 3.33}}}, "other_samples": [{"r²SCAN_energy_over_the_given_form_J_m2": 0.069, "r²SCAN_specific_resistance_fOhm_m2": 21.1, "doubts": ["Some of these results are doubtful; see the notes after them."], "r²SCAN_rigid_work_of_separation_J_m2": 4.01, "r²SCAN_relaxed_work_of_separation_J_m2": 2.92, "notes": ["The film is disordered, apart from any layering.", "The cut parts the whole film cleanly from the upper lead.", "As the halves relaxed, 4 of the film's 74 atoms moved by over 0.5 Å, and the furthest went 1.5 Å."], "notes_on_the_results": {"doubts": ["In r²SCAN: a crystal has few channels. "]}}, {"r²SCAN_energy_over_the_given_form_J_m2": 0.213, "r²SCAN_specific_resistance_fOhm_m2": 15.4, "doubts": ["Some of these results are doubtful; see the notes after them."], "r²SCAN_rigid_work_of_separation_J_m2": 3.66, "r²SCAN_relaxed_work_of_separation_J_m2": 3.06, "notes": ["The film is disordered, apart from any layering.", "The cut parts the whole film cleanly from the upper lead.", "As the halves relaxed, none of the film's 74 atoms moved by over 0.5 Å, and the furthest went 0.3 Å."], "notes_on_the_results": {"doubts": ["In r²SCAN: a crystal has few channels. "]}}], "with_copper_for_comparison": {"Cu(111) | about 10 Å of melt-quenched TaN | Cu(111)": {"specific_resistance_fOhm_m2": {"r²SCAN": 3.24, "PBEsol": 3.06, "LAK": 3.36}, "rigid_work_of_separation_J_m2": {"r²SCAN": 2.69, "PBEsol": 2.88, "RPBE": 2.06}, "notes": ["The cut parts the whole film cleanly from the upper lead."]}}, "bonds_and_charges_in_r²SCAN": {"TaN": {"its_atoms": {"N": {"atoms": 37, "mean_bader_charge_e": -1.7}, "Ta": {"atoms": 37, "mean_bader_charge_e": 1.76}}, "their_neighbours": {"N-N": {"shortest_A": 2.46}, "N-Si": {"shortest_A": 1.8, "within_2.18_A": {"for_each_atom": 0.1, "mean_A": 1.87}}, "N-Mo": {"shortest_A": 2.23, "within_2.59_A": {"for_each_atom": 0.1, "mean_A": 2.33}}, "N-Ta": {"shortest_A": 1.92, "within_2.59_A": {"for_each_atom": 4.7, "mean_A": 2.18}}, "Ta-N": {"shortest_A": 1.92, "within_2.59_A": {"for_each_atom": 4.7, "mean_A": 2.18}}, "Ta-Si": {"shortest_A": 2.45, "within_3.07_A": {"for_each_atom": 0.8, "mean_A": 2.75}}, "Ta-Mo": {"shortest_A": 2.62, "within_3.48_A": {"for_each_atom": 0.6, "mean_A": 3.04}}, "Ta-Ta": {"shortest_A": 2.74, "within_3.48_A": {"for_each_atom": 7.3, "mean_A": 3.09}}}, "the_leads'_atoms_that_it_touches_beyond_that_range": {"Si": {"atoms": 20, "mean_bader_charge_e": -0.16}, "Mo": {"atoms": 10, "mean_bader_charge_e": 0.1}}}, "the leads' deeper relaxed planes": {"lower MoSi2": {"Si": {"atoms": 20, "mean_bader_charge_e": -0.08}, "Mo": {"atoms": 10, "mean_bader_charge_e": 0.16}}, "upper MoSi2": {"Mo": {"atoms": 10, "mean_bader_charge_e": 0.17}, "Si": {"atoms": 20, "mean_bader_charge_e": -0.08}}}, "net_bader_charge_e_per_nm2": {"lower MoSi2": -2.3, "TaN": 2.3, "upper MoSi2": 0.0}}, "notes": ["The film is disordered, apart from any layering: in its most ordered slice of 16 heavy atoms, the strongest Bragg peak off the normal has 0.77 of a lattice's amplitude, against 0.70 for random places.", "Of its 37 N atoms, the lower lead bonds to 3 and the upper to 3.", "As the halves relaxed, 15 of the film's 74 atoms moved by over 0.5 Å, and the furthest went 1.6 Å.", "In r²SCAN, PBEsol and LAK: a crystal has few channels. ", "r²SCAN found moments of up to 0.9 μB in the rigid lower half, counting the slab's far faces.", "PBEsol found moments of up to 0.4 μB in the rigid lower half, counting the slab's far faces.", "RPBE found moments of up to 0.7 μB in the rigid lower half, counting the slab's far faces."], "structure": {"about": "The relaxed slab. Its first 30 atoms and its next 30 are perfect crystal, which the lower and the upper lead continue.", "cell_A": [[7.8366, 0.0, 0.0], [-3.8877, 11.2934, 0.0], [0.0, 0.0, 44.0]], "atoms_A": [["Si", 1.32, 2.245, 8.764], ["Si", 5.244, 4.504, 8.764], ["Si", 1.332, 6.763, 8.764], ["Si", -2.58, 9.021, 8.764], ["Si", 1.344, 11.28, 8.764], ["Si", 2.617, 4.531, 8.764], ["Si", -1.295, 6.789, 8.764], ["Si", 2.629, 9.048, 8.764], ["Si", 2.605, 0.013, 8.764], ["Si", 6.529, 2.272, 8.764], ["Mo", 0.012, 4.517, 8.764], ["Mo", 3.937, 6.776, 8.764], ["Mo", 0.025, 9.035, 8.764], ["Mo", 0.0, 0.0, 8.764], ["Mo", 3.924, 2.259, 8.764], ["Si", 3.282, 3.375, 6.5], ["Si", -0.63, 5.633, 6.5], ["Si", 3.294, 7.892, 6.5], ["Si", -0.618, 10.151, 6.5], ["Si", 7.194, 1.116, 6.5], ["Si", 4.579, 5.66, 6.5], ["Si", 0.667, 7.919, 6.5], ["Si", -3.245, 10.177, 6.5], ["Si", 4.567, 1.143, 6.5], ["Si", 0.655, 3.401, 6.5], ["Mo", 1.974, 5.647, 6.5], ["Mo", -1.938, 7.905, 6.5], ["Mo", 1.987, 10.164, 6.5], ["Mo", 1.962, 1.129, 6.5], ["Mo", 5.887, 3.388, 6.5], ["Mo", 3.818, 7.136, 34.712], ["Mo", -0.094, 9.395, 34.712], ["Mo", -0.119, 0.36, 34.712], ["Mo", 3.806, 2.619, 34.712], ["Mo", -0.106, 4.878, 34.712], ["Si", -1.414, 7.15, 34.712], ["Si", 2.51, 9.408, 34.712], ["Si", 2.486, 0.374, 34.712], ["Si", 6.41, 2.632, 34.712], ["Si", 2.498, 4.891, 34.712], ["Si", 5.126, 4.864, 34.712], ["Si", 1.213, 7.123, 34.712], ["Si", -2.699, 9.382, 34.712], ["Si", 5.113, 0.347, 34.712], ["Si", 1.201, 2.606, 34.712], ["Mo", 1.856, 6.007, 36.976], ["Mo", -2.056, 8.266, 36.976], ["Mo", 1.868, 10.524, 36.976], ["Mo", 1.844, 1.49, 36.976], ["Mo", 5.768, 3.748, 36.976], ["Si", 4.46, 6.02, 36.976], ["Si", 0.548, 8.279, 36.976], ["Si", -3.364, 10.538, 36.976], ["Si", 4.448, 1.503, 36.976], ["Si", 0.536, 3.762, 36.976], ["Si", 3.163, 3.735, 36.976], ["Si", -0.749, 5.994, 36.976], ["Si", 3.176, 8.252, 36.976], ["Si", -0.736, 10.511, 36.976], ["Si", 7.076, 1.476, 36.976], ["Si", -0.667, 10.136, 15.601], ["Si", 7.206, 1.13, 15.759], ["Si", 3.179, 3.315, 15.578], ["Si", -0.624, 5.684, 15.369], ["Si", 3.307, 7.972, 15.465], ["Si", 4.692, 1.185, 15.633], ["Si", 0.663, 3.362, 15.582], ["Si", 4.562, 5.621, 15.533], ["Si", 0.632, 7.948, 15.413], ["Si", -3.242, 10.155, 15.607], ["Mo", 1.931, 1.094, 15.448], ["Mo", 5.932, 3.461, 15.627], ["Mo", 1.94, 5.717, 15.627], ["Mo", -1.92, 7.861, 15.498], ["Mo", 2.007, 10.192, 15.474], ["Si", 5.235, 0.012, 13.321], ["Si", 1.305, 2.242, 13.294], ["Si", 5.244, 4.491, 13.304], ["Si", 1.349, 6.757, 13.301], ["Si", -2.588, 9.048, 13.276], ["Si", 6.539, 2.257, 13.335], ["Si", 2.617, 4.52, 13.328], ["Si", -1.302, 6.799, 13.231], ["Si", 2.628, 9.063, 13.272], ["Si", 2.619, -0.002, 13.295], ["Mo", 3.937, 2.275, 13.326], ["Mo", 0.017, 4.514, 13.281], ["Mo", 3.933, 6.764, 13.293], ["Mo", 0.018, 9.039, 13.267], ["Mo", 0.002, -0.008, 13.262], ["Si", 7.192, 1.118, 11.04], ["Si", 3.285, 3.373, 11.043], ["Si", -0.629, 5.628, 11.021], ["Si", 3.294, 7.896, 11.02], ["Si", -0.619, 10.161, 11.011], ["Si", 0.658, 3.393, 11.013], ["Si", 4.579, 5.651, 11.022], ["Si", 0.671, 7.917, 11.025], ["Si", -3.247, 10.186, 11.034], ["Si", 4.57, 1.142, 11.039], ["Mo", 5.889, 3.386, 11.031], ["Mo", 1.976, 5.643, 11.031], ["Mo", -1.941, 7.904, 11.016], ["Mo", 1.98, 10.165, 11.015], ["Mo", 1.971, 1.138, 11.021], ["Mo", 1.866, 10.461, 28.097], ["Mo", 1.877, 1.504, 27.883], ["Mo", 5.712, 3.696, 28.025], ["Mo", 1.9, 6.058, 27.977], ["Mo", -2.053, 8.367, 27.915], ["Si", -3.435, 10.583, 27.783], ["Si", 4.486, 1.403, 27.9], ["Si", 0.544, 3.752, 27.726], ["Si", 4.578, 6.136, 27.809], ["Si", 0.535, 8.326, 27.7], ["Si", 3.107, 8.267, 28.308], ["Si", -0.664, 10.623, 28.092], ["Si", 7.043, 1.466, 27.887], ["Si", 3.062, 3.761, 27.816], ["Si", -0.72, 5.993, 27.739], ["Mo", -0.108, 9.391, 30.225], ["Mo", -0.118, 0.359, 30.182], ["Mo", 3.788, 2.616, 30.183], ["Mo", -0.108, 4.87, 30.152], ["Mo", 3.853, 7.121, 30.25], ["Si", 2.491, 9.418, 30.309], ["Si", 2.464, 0.396, 30.188], ["Si", 6.422, 2.62, 30.184], ["Si", 2.504, 4.899, 30.145], ["Si", -1.401, 7.15, 30.147], ["Si", 1.192, 7.125, 30.173], ["Si", -2.7, 9.401, 30.169], ["Si", 5.099, 0.367, 30.213], ["Si", 1.195, 2.62, 30.107], ["Si", 5.119, 4.868, 30.135], ["Mo", -2.054, 8.261, 32.464], ["Mo", 1.866, 10.533, 32.478], ["Mo", 1.837, 1.495, 32.455], ["Mo", 5.769, 3.749, 32.453], ["Mo", 1.861, 6.007, 32.455], ["Si", 0.547, 8.271, 32.463], ["Si", -3.358, 10.538, 32.453], ["Si", 4.44, 1.515, 32.441], ["Si", 0.538, 3.767, 32.412], ["Si", 4.474, 6.001, 32.471], ["Si", -0.745, 5.988, 32.416], ["Si", 3.184, 8.246, 32.466], ["Si", -0.744, 10.514, 32.44], ["Si", 7.08, 1.484, 32.44], ["Si", 3.158, 3.737, 32.425], ["N", 1.144, 6.432, 17.824], ["Ta", 0.814, 7.279, 22.007], ["N", 6.11, 2.684, 20.232], ["Ta", 3.606, 7.974, 20.419], ["N", -0.795, 6.161, 20.974], ["Ta", 5.834, 4.337, 25.484], ["N", -0.657, 7.348, 23.617], ["N", 2.453, 10.059, 24.337], ["Ta", 3.245, 5.541, 22.492], ["Ta", 3.539, 1.916, 25.433], ["N", -2.156, 10.602, 22.172], ["N", 1.565, 7.706, 20.021], ["Ta", 0.077, 2.161, 25.409], ["Ta", 0.22, 11.232, 17.84], ["Ta", -1.872, 10.495, 25.704], ["N", 4.882, 4.252, 21.792], ["N", 2.195, 4.071, 21.285], ["Ta", 1.054, 9.774, 20.535], ["N", 0.056, 11.106, 24.924], ["Ta", 5.863, 4.652, 19.899], ["N", 5.951, 4.07, 17.807], ["Ta", -1.711, 8.605, 21.942], ["N", -2.06, 8.588, 20.054], ["Ta", -3.775, 11.207, 23.362], ["N", 3.985, 3.804, 26.267], ["Ta", 6.357, 0.769, 21.03], ["Ta", 0.531, 3.115, 20.335], ["Ta", 3.258, 5.861, 25.507], ["N", 0.197, 1.664, 21.967], ["Ta", 3.309, 8.785, 25.922], ["N", 1.76, 3.905, 18.652], ["N", 2.332, 4.616, 24.048], ["Ta", -1.922, 9.307, 17.974], ["Ta", 3.856, 2.597, 20.74], ["Ta", 3.421, 0.205, 22.902], ["N", 4.616, 7.181, 22.131], ["Ta", 3.233, 8.486, 23.145], ["N", 3.735, 8.94, 18.405], ["N", 0.155, 9.282, 18.617], ["Ta", 1.982, 1.993, 17.918], ["Ta", -2.095, 7.38, 25.305], ["N", 4.863, 5.643, 24.219], ["N", 0.249, 9.447, 22.418], ["Ta", -0.366, 7.277, 19.304], ["N", 1.982, 11.248, 19.093], ["N", -0.776, 5.93, 25.937], ["N", -1.652, 7.279, 17.634], ["Ta", 0.085, 4.704, 17.759], ["N", 2.006, 7.487, 24.928], ["Ta", 1.814, 8.417, 17.7], ["N", 3.782, 2.251, 23.183], ["N", 0.216, 1.573, 19.016], ["Ta", 3.867, 4.172, 17.874], ["N", -0.39, 3.923, 23.92], ["N", 4.058, 0.452, 20.943], ["Ta", 0.617, 8.974, 24.476], ["Ta", 1.771, 2.812, 22.998], ["Ta", 1.645, 0.593, 20.586], ["N", -0.675, 8.663, 26.152], ["Ta", 2.135, 5.619, 19.784], ["Ta", 6.05, 2.021, 18.213], ["N", 2.957, 9.883, 21.54], ["N", 5.726, 2.234, 25.009], ["Ta", 5.912, 0.226, 25.631], ["N", 1.689, 1.088, 24.411], ["N", 2.088, 0.018, 18.641], ["Ta", 5.867, 2.639, 22.998], ["N", -2.982, 9.206, 24.443], ["Ta", 4.247, 6.998, 17.695], ["Ta", 0.645, 5.703, 24.471], ["Ta", 3.834, 11.093, 17.99], ["N", 3.964, 2.12, 18.601], ["N", 4.166, 5.919, 19.396], ["Ta", -1.576, 5.512, 22.702]]}, "run_times": ["r²SCAN relaxation of a bulk crystal, in our DFT code (3 atoms): 16 s on 16 vCPUs (AMD EPYC).", "r²SCAN relaxation of the bulk crystals on their common plane lattice, in our DFT code (3 atoms): 31 s on 16 vCPUs (AMD EPYC).", "melting and quenching of the film with the learned potentials PET-MAD-XS and PET-MAD (224 atoms): 1,304 s on 16 vCPUs (AMD EPYC).", "r²SCAN relaxation of the stack, in our DFT code, 3 runs (224 atoms): 69 to 79 s each on one H200.", "r²SCAN single point, in our DFT code, 11 runs (60 to 224 atoms): 23 to 221 s each on one H200.", "search for the weakest rigid cut with the learned potentials PET-MAD-XS and PET-MAD, 3 runs (224 atoms): 131 to 181 s each on 16 vCPUs (AMD EPYC, Intel Xeon).", "r²SCAN single point, in our DFT code, 5 runs (149 atoms): 2,056 to 8,112 s each on 32 vCPUs (AMD EPYC, Intel Xeon).", "r²SCAN relaxation of one of the parted halves, in our DFT code, 2 runs (149 atoms): 1,617 to 2,518 s each on 32 vCPUs (Intel Xeon).", "PBEsol relaxation of a bulk crystal, in our DFT code (3 atoms): 18 s on 16 vCPUs (AMD EPYC).", "PBEsol single point, in our DFT code, 4 runs (149 to 224 atoms): 51 to 142 s each on one H100.", "RPBE relaxation of a bulk crystal, in our DFT code (3 atoms): 26 s on 16 vCPUs (AMD EPYC).", "RPBE single point, in our DFT code, 4 runs (149 to 224 atoms): 61 to 167 s each on one H100.", "r²SCAN relaxation of one of the parted halves, in our DFT code, 3 runs (75 atoms): 94 to 274 s each on 16 vCPUs (AMD EPYC, AMD EPYC 9R45, Intel Xeon).", "r²SCAN single point, in our DFT code, 4 runs (75 atoms): 763 to 2,548 s each on 16 vCPUs (AMD EPYC, Intel Xeon).", "PBEsol single point, in our DFT code, 3 runs (75 atoms): 355 to 1,006 s each on 16 vCPUs (AMD EPYC, Intel Xeon).", "RPBE single point, in our DFT code, 3 runs (75 atoms): 314 to 1,302 s each on 16 vCPUs (AMD EPYC, Intel Xeon).", "r²SCAN single point, in our DFT code, in which at least one calculation stopped for want of memory, 2 runs: 2,142 to 3,409 s each on 32 vCPUs (AMD EPYC 9755).", "r²SCAN single point, in our DFT code, 3 runs (149 atoms): 192 to 543 s each on one H100.", "r²SCAN transmission in our DFT code, 3 runs (374 atoms): 145 to 172 s each on one H200.", "PBEsol transmission in our DFT code (374 atoms): 147 s on one H200.", "PBEsol transmission in our DFT code (374 atoms): 1,212 s on one H100.", "LAK transmission in our DFT code (374 atoms): 196 s on one H200.", "r²SCAN relaxation of one of the parted halves, in our DFT code (149 atoms): 37 s on one H100."]}